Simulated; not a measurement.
{"formula": "MnRhPdGa", "space_group": "I-4m2", "property": "magnetic moments under pressure", "method": {"name": "r²SCAN, from cells of slightly less and more volume with the shape and atoms relaxed, at 0 K", "program": "our DFT code", "known_error": "In our tests of r²SCAN on three strongly magnetic metals, the net moment's fall with pressure was within 12% of the measured one in two of them, but three times too small in YFe₂, and in 29 crystals whose d ln m/d ln V was 1 or more, another meta-GGA found no magnetic order in half, and typically differed by a factor of two in the rest."}, "notes": ["The remaining notes are on the crystal's structure and ground state.", "r²SCAN can give a metal moments that are too large, or that the real one lacks, and can choose the wrong order."], "caution": "The crystal's structure or ground state is in some doubt; see the notes after the results.", "structure": {"cell": {"a": 4.111, "c": 6.662}, "sites": [["Mn", "2a", 0, 0, 0], ["Rh", "2c", 0, 0.5, 0.25], ["Pd", "2d", 0, 0.5, 0.75], ["Ga", "2b", 0, 0, 0.5]], "relaxed_in": "r²SCAN", "starting_structure": "a calculated one from the Alexandria database"}, "values": {"log_moment_slope_with_log_volume": 0.4, "hydrostatic_bulk_modulus_GPa": 177}, "ground_state": {"method": "r²SCAN", "program": "our DFT code", "energy_above_hull_meV_per_atom": 7, "magnetic_order": "antiferromagnetic"}, "repeats": [{"of": "a calculation under pressure", "report": ["This is VASP's calculation of the response to pressure, in r²SCAN, after the crystal was relaxed again.", "Under pressure: with 2% less and more volume (steps of 0.02 in ln V), and the shape and atoms relaxed, in the same magnetic order, the pressure changes by +3.69 and −3.35 GPa, which is a bulk modulus of 176 GPa.", "The integral of the spin density's size, which is 1.13 μB per atom, changes by −0.80% when squeezed and by +0.78% when stretched, so d ln m/d ln V is 0.39.", "To allow for noise, this repeat takes a kink 1.5 times as large as a first run would. It may leave a strained cell's shape less fully relaxed."], "run_times": {"this_calculation": ["The learned potential PET-OMat, finite-difference Hessian to precondition DFT's relaxation, 6 runs (8 atoms): 1 to 8 s each on 4 vCPUs (AMD EPYC), summing to 13 s."]}}], "notes_on_the_results": {"notes": ["With 2% less and more volume (steps of 0.02 in ln V), and the shape and atoms relaxed, in the same magnetic order, the pressure changes by +3.71 and −3.36 GPa, which is a bulk modulus of 177 GPa. Each 1% of volume changes a by 0.35% and c by 0.29%.", "The integral of the spin density's size, which is 1.13 μB per atom, changes by −0.80% when squeezed and by +0.78% when stretched, so d ln m/d ln V is 0.40.", "The remaining notes are on the crystal's structure and ground state.", "The crystal's relaxation began in space group F-43m with 4 atoms in the primitive cell, and didn't keep that symmetry.", "Against the structure on which the magnetic orders were first compared, the lowest one's relaxation strains the crystal by up to 9.0%."]}, "run_times": {"this_property": ["Our DFT code, r²SCAN relaxation in a fixed cell, 7 runs (8 atoms, 720 k-points, spin-polarised, 1 step): 13 to 18 s each on 16 vCPUs (AMD EPYC), summing to 1.8 min."]}}